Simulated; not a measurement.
{"formula": "BaPd(IO3)4", "space_group": "P1", "property": "infrared spectrum", "method": {"name": "r²SCAN, from the harmonic vibrations at Γ and the Born charges", "program": "dft", "known_error": "In our tests of r²SCAN on 200 measured infrared and Raman lines of 41 crystals, half of the frequencies were within 1.6% and nine in ten within 7%, soft ones worst, but no intensity was compared with a measurement."}, "notes": ["By symmetry, the optical modes are 51A, seen in both Raman and infrared spectra.", "Only a few kinds of bond are examined in naming a mode's motion, so it may also stretch others.", "The lines are at their harmonic, transverse frequencies. Stability away from Γ wasn't calculated. Intensities are areas, averaged over directions and for a mole of the formula as it's written. A relative one has the largest as 100. Only the main shares of the kinetic energy are given.", "The values leave out spin–orbit coupling.", "The remaining notes are on the crystal's structure and ground state.", "In our tests on compounds of Rh, Ir, Pd, Pt or Au with oxygen or a halogen, the gap in r²SCAN was typically 30 to 50% narrower than HSE06's, which may itself be too wide."], "values": {"infrared_active_lines": 51, "strongest_line_cm-1": 707, "its_intensity_km_per_mol": 1761, "total_intensity_km_per_mol": 9655, "highest_polar_longitudinal_frequency_cm-1": 816, "lines": [{"frequency_cm-1": 56, "symmetry": "A", "relative_intensity": 0, "raman_active": true, "kinetic_energy": "I 42%, Ba 36%, O 20%"}, {"frequency_cm-1": 62, "symmetry": "A", "relative_intensity": 0, "raman_active": true, "kinetic_energy": "I 52%, O 26%, Ba 21%"}, {"frequency_cm-1": 71, "symmetry": "A", "relative_intensity": 1, "raman_active": true, "kinetic_energy": "O 52%, I 36%"}, {"frequency_cm-1": 77, "symmetry": "A", "relative_intensity": 2, "raman_active": true, "kinetic_energy": "O 53%, I 30%, Ba 16%"}, {"frequency_cm-1": 80, "symmetry": "A", "relative_intensity": 3, "raman_active": true, "kinetic_energy": "I 51%, O 38%"}, {"frequency_cm-1": 85, "symmetry": "A", "relative_intensity": 0, "raman_active": true, "kinetic_energy": "I 54%, O 28%"}, {"frequency_cm-1": 93, "symmetry": "A", "relative_intensity": 1, "raman_active": true, "kinetic_energy": "I 50%, O 28%, Ba 20%"}, {"frequency_cm-1": 103, "symmetry": "A", "relative_intensity": 6, "raman_active": true, "kinetic_energy": "Ba 46%, I 31%, O 17%"}, {"frequency_cm-1": 107, "symmetry": "A", "relative_intensity": 0, "raman_active": true, "kinetic_energy": "I 33%, Ba 32%, O 21%"}, {"frequency_cm-1": 117, "symmetry": "A", "relative_intensity": 1, "raman_active": true, "kinetic_energy": "I 56%, O 37%"}, {"frequency_cm-1": 123, "symmetry": "A", "relative_intensity": 1, "raman_active": true, "kinetic_energy": "I 49%, O 38%"}, {"frequency_cm-1": 128, "symmetry": "A", "relative_intensity": 0, "raman_active": true, "kinetic_energy": "O 44%, I 39%"}, {"frequency_cm-1": 130, "symmetry": "A", "relative_intensity": 0, "raman_active": true, "kinetic_energy": "I 51%, O 39%"}, {"frequency_cm-1": 135, "symmetry": "A", "relative_intensity": 0, "raman_active": true, "kinetic_energy": "I 53%, O 24%, Ba 19%"}, {"frequency_cm-1": 147, "symmetry": "A", "relative_intensity": 1, "raman_active": true, "kinetic_energy": "O 46%, I 32%, Pd 20%"}, {"frequency_cm-1": 161, "symmetry": "A", "relative_intensity": 2, "raman_active": true, "kinetic_energy": "O 60%, Pd 21%, I 17%"}, {"frequency_cm-1": 165, "symmetry": "A", "relative_intensity": 3, "raman_active": true, "kinetic_energy": "O 51%, Pd 30%, I 18%"}, {"frequency_cm-1": 170, "symmetry": "A", "relative_intensity": 0, "raman_active": true, "kinetic_energy": "O 54%, I 24%, Pd 19%"}, {"frequency_cm-1": 180, "symmetry": "A", "relative_intensity": 0, "raman_active": true, "kinetic_energy": "O 72%"}, {"frequency_cm-1": 192, "symmetry": "A", "relative_intensity": 1, "raman_active": true, "kinetic_energy": "O 55%, I 34%"}, {"frequency_cm-1": 199, "symmetry": "A", "relative_intensity": 1, "raman_active": true, "kinetic_energy": "O 75%"}, {"frequency_cm-1": 208, "symmetry": "A", "relative_intensity": 5, "raman_active": true, "kinetic_energy": "O 88%"}, {"frequency_cm-1": 217, "symmetry": "A", "relative_intensity": 2, "raman_active": true, "kinetic_energy": "O 88%"}, {"frequency_cm-1": 248, "symmetry": "A", "relative_intensity": 3, "raman_active": true, "kinetic_energy": "O 90%"}, {"frequency_cm-1": 279, "symmetry": "A", "relative_intensity": 13, "raman_active": true, "kinetic_energy": "O 85%"}, {"frequency_cm-1": 293, "symmetry": "A", "relative_intensity": 3, "raman_active": true, "kinetic_energy": "O 79%"}, {"frequency_cm-1": 295, "symmetry": "A", "relative_intensity": 16, "raman_active": true, "kinetic_energy": "O 84%"}, {"frequency_cm-1": 310, "symmetry": "A", "relative_intensity": 2, "raman_active": true, "kinetic_energy": "O 91%"}, {"frequency_cm-1": 318, "symmetry": "A", "relative_intensity": 14, "raman_active": true, "kinetic_energy": "O 92%"}, {"frequency_cm-1": 323, "symmetry": "A", "relative_intensity": 11, "raman_active": true, "kinetic_energy": "O 92%"}, {"frequency_cm-1": 329, "symmetry": "A", "relative_intensity": 4, "raman_active": true, "kinetic_energy": "O 90%"}, {"frequency_cm-1": 336, "symmetry": "A", "relative_intensity": 10, "raman_active": true, "kinetic_energy": "O 88%"}, {"frequency_cm-1": 340, "symmetry": "A", "relative_intensity": 7, "raman_active": true, "kinetic_energy": "O 82%"}, {"frequency_cm-1": 368, "symmetry": "A", "relative_intensity": 6, "raman_active": true, "kinetic_energy": "O 91%"}, {"frequency_cm-1": 378, "symmetry": "A", "relative_intensity": 5, "raman_active": true, "kinetic_energy": "O 91%"}, {"frequency_cm-1": 485, "symmetry": "A", "relative_intensity": 5, "raman_active": true, "kinetic_energy": "O 94%"}, {"frequency_cm-1": 491, "symmetry": "A", "relative_intensity": 11, "raman_active": true, "kinetic_energy": "O 83%"}, {"frequency_cm-1": 502, "symmetry": "A", "relative_intensity": 10, "raman_active": true, "kinetic_energy": "O 93%"}, {"frequency_cm-1": 509, "symmetry": "A", "relative_intensity": 9, "raman_active": true, "kinetic_energy": "O 79%"}, {"frequency_cm-1": 641, "symmetry": "A", "relative_intensity": 34, "raman_active": true, "kinetic_energy": "O 89%", "motion": "stretches I–O"}, {"frequency_cm-1": 652, "symmetry": "A", "relative_intensity": 61, "raman_active": true, "kinetic_energy": "O 91%", "motion": "stretches I–O"}, {"frequency_cm-1": 672, "symmetry": "A", "relative_intensity": 15, "raman_active": true, "kinetic_energy": "O 91%", "motion": "stretches I–O"}, {"frequency_cm-1": 707, "symmetry": "A", "relative_intensity": 100, "raman_active": true, "kinetic_energy": "O 90%", "motion": "stretches I–O"}, {"frequency_cm-1": 716, "symmetry": "A", "relative_intensity": 44, "raman_active": true, "kinetic_energy": "O 90%", "motion": "stretches I–O"}, {"frequency_cm-1": 732, "symmetry": "A", "relative_intensity": 22, "raman_active": true, "kinetic_energy": "O 92%", "motion": "stretches I–O"}, {"frequency_cm-1": 746, "symmetry": "A", "relative_intensity": 71, "raman_active": true, "kinetic_energy": "O 89%", "motion": "stretches I–O"}, {"frequency_cm-1": 763, "symmetry": "A", "relative_intensity": 8, "raman_active": true, "kinetic_energy": "O 89%", "motion": "stretches I–O"}, {"frequency_cm-1": 768, "symmetry": "A", "relative_intensity": 12, "raman_active": true, "kinetic_energy": "O 88%", "motion": "stretches I–O"}, {"frequency_cm-1": 787, "symmetry": "A", "relative_intensity": 4, "raman_active": true, "kinetic_energy": "O 90%", "motion": "stretches I–O"}, {"frequency_cm-1": 795, "symmetry": "A", "relative_intensity": 9, "raman_active": true, "kinetic_energy": "O 92%", "motion": "stretches I–O"}, {"frequency_cm-1": 809, "symmetry": "A", "relative_intensity": 3, "raman_active": true, "kinetic_energy": "O 90%", "motion": "stretches I–O"}]}, "structure": {"cell": {"a": 5.835, "b": 7.374, "c": 8.109, "alpha": 105.35, "beta": 94.36, "gamma": 112.66}, "sites": [["Ba", "1a", 0.0008, 0.0003, 0.0003], ["Pd", "1a", 0.2191, 0.9977, 0.4747], ["I", "1a", 0.3011, 0.6928, 0.6898], ["I", "1a", 0.3075, 0.6432, 0.1739], ["I", "1a", 0.6111, 0.3441, 0.848], ["I", "1a", 0.6823, 0.308, 0.3425], ["O", "1a", 0.0326, 0.3955, 0.0943], ["O", "1a", 0.0801, 0.7809, 0.5928], ["O", "1a", 0.111, 0.7894, 0.2356], ["O", "1a", 0.1692, 0.697, 0.8862], ["O", "1a", 0.2919, 0.2109, 0.7066], ["O", "1a", 0.3401, 0.2131, 0.3528], ["O", "1a", 0.424, 0.6436, 0.3865], ["O", "1a", 0.483, 0.3109, 0.0417], ["O", "1a", 0.5765, 0.9396, 0.774], ["O", "1a", 0.6306, 0.6018, 0.8781], ["O", "1a", 0.688, 0.0639, 0.2283], ["O", "1a", 0.8121, 0.3393, 0.5637]], "relaxed_in": "r²SCAN", "starting_structure": "a measured one from the Crystallography Open Database"}, "ground_state": {"method": "r²SCAN", "program": "dft", "energy_above_hull_meV_per_atom": 0, "magnetic_order": "none"}, "notes_on_the_results": {"notes": ["The Born charges, as means over directions and each element's atoms, are 2.96 for Ba, 1.52 for Pd, 3.81 for I and −1.64 for O. A line's dipole needn't follow from the mean Born charges, since their principal values run from 0.17 to 2.35 for Pd, from 2.44 to 5.38 for I and from −3.74 to −0.60 for O."]}, "run_times": {"this_property": ["r²SCAN DFPT Γ-point phonons, permittivity and Born charges with their ground state (18 atoms, 60 k-points, further k-points of its own for the field's response): 2.2 min on 16 vCPUs (Intel Xeon)."]}}